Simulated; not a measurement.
{"formula": "Sc3OsAl3Si2", "space_group": "P-62m", "property": "electric field gradients and quadrupole couplings", "method": {"name": "r²SCAN", "program": "dft", "known_error": "These runs use's own PAW data, which differ from the ground state's."}, "notes": ["The gradients are for atoms at rest. Vzz is the tensor's principal value of largest size. A coupling is the size of eQVzz/h, for the isotope's tabulated quadrupole moment Q (Stone, IAEA, INDC(NDS)-0833, 2021).", "Spin–orbit coupling is left out, which can move the gradients at and beside Os. In our tests it moved some heavy elements' by next to nothing, and Bi's in Bi₂Se₃ by over half.", "We haven't compared a gradient at Os with measurement, so the known error doesn't cover it."], "caution": "Some of these results are doubtful; see the notes after them.", "structure": {"cell": {"a": 6.59, "c": 4.101}, "sites": [["Sc", "3f", 0.4242, 0, 0], ["Os", "1a", 0, 0, 0], ["Al", "3g", 0.7638, 0, 0.5], ["Si", "2d", "1/3", "2/3", 0.5]], "relaxed_in": "r²SCAN", "starting_structure": "a calculated one from the Alexandria database"}, "values": {"sites": {"Sc": {"Vzz_1e21_V_per_m2": -2.12, "asymmetry": 0.74, "isotope": "45Sc", "quadrupole_coupling_size_MHz": 11.3, "highest_NQR_line_MHz": 2.28}, "Os": {"Vzz_1e21_V_per_m2": -1.07, "asymmetry": 0.0, "Vzz_axis": "along c", "isotope": "189Os", "quadrupole_coupling_size_MHz": 22.3, "highest_NQR_line_MHz": 11.2}, "Al": {"Vzz_1e21_V_per_m2": -3.12, "asymmetry": 0.65, "isotope": "27Al", "quadrupole_coupling_size_MHz": 11.1, "highest_NQR_line_MHz": 3.1}, "Si": {"Vzz_1e21_V_per_m2": -1.54, "asymmetry": 0.0}}}, "ground_state": {"method": "r²SCAN", "program": "dft", "energy_above_hull_meV_per_atom": 0, "magnetic_order": "none"}, "notes_on_the_results": {"notes": ["At Os, a coarser mesh of k-points changes the gradient by 10%.", "By Löwdin's projections in the DFT code, Os's d orbitals hold 7.36 electrons, and dxy + dx²−y² − (dxz + dyz)/2 − dz² is +0.04, with z along the axis of Vzz. These counts move charge from anions to cations, so they compare only between sites with like neighbours, and to about 0.03 electron. A positive imbalance makes Vzz more positive, but uneven p orbitals, which aren't counted, often outweigh it.", "At Sc, Al and Si, a coarser mesh of k-points may change the gradient by up to a quarter, or by 0.04 × 10²¹ V/m² where it is small."]}, "run_times": {"this_property": ["r²SCAN single point with electric field gradients (9 atoms, 3,380 k-points): 1.8 min on 4 vCPUs (Intel Xeon).", "r²SCAN single point with electric field gradients on a coarser k-mesh as a check (9 atoms, 1,600 k-points): 88 s on 4 vCPUs (Intel Xeon).", "r²SCAN single point (9 atoms, 768 k-points): 11 s on 4 vCPUs (AMD EPYC).", "Together these used 14 vCPU-minutes."]}}